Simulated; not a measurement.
{"formula": "CsSrPuBr6", "space_group": "P-31c", "property": "magnetic ground state among collinear orders", "method": {"name": "r²SCAN+rVV10", "program": "dft", "known_error": "On compounds of Ce, Yb and the actinides in our tests, it told rightly whether a magnet has a net moment or is an antiferromagnet in 29 of 41, and gave moments to 30 of 43 that have no magnetic order."}, "notes": ["The moments are spins alone, and a site's is that within a sphere whose radius is about 0.4 of its atom's shortest bond.", "The values with spin–orbit coupling rest on a further run, with no atom moved and the spins started along c. All the others leave it out. A small change in an actinide's spin doesn't show that the coupling matters little.", "A partly filled 5f shell has several states in r²SCAN, and a calculation can end in one that is up to 0.1 eV per atom above the lowest, with another gap and another ranking of the magnetic orders.", "The moments on plutonium are the spins alone, without the orbital moment, which opposes the spin and is usually as large or larger. The real moments on plutonium, and their order, may be quite different, or they may vanish. With five 5f electrons plutonium's real moment is about 1 μB at most, and with six it is zero, so a larger spin here doesn't mean a larger real moment.", "r²SCAN puts the filled 5f levels of plutonium too high and the empty ones too low, so the real gap may be much wider than r²SCAN's, as it was by 1.5 to 2 eV in our tests of three dioxides.", "With spin–orbit coupling a gap in r²SCAN+rVV10 is usually too narrow, so it needn't be nearer the real one than the gap without."], "caution": "Some of these results are doubtful; see the notes after them.", "values": {"magnetic_order": "ferromagnetic", "kind_of_order_is_decided_in_this_method": false, "net_moment_μB_per_formula_unit": 5.0, "magnetisation_T": 0.15, "site_moments_μB": {"Pu": 4.8}, "with_spin_orbit": {"sizes_of_spin_moments_μB": {"Pu": 4.64}, "net_spin_moment_μB_per_formula_unit": 4.86}, "without_it_on_the_same_k_points": {"sizes_of_spin_moments_μB": {"Pu": 4.8}, "net_spin_moment_μB_per_formula_unit": 5.0}, "list_of_orders_from_another_structure_or_filling": [{"order": "spins opposed in all of the Pu–Pu pairs at 7.78 Å, half at 7.80 Å and none at 8.49 Å", "energy_meV_per_magnetic_atom": 0.0}, {"order": "parallel spins", "energy_meV_per_magnetic_atom": 0}, {"order": "spins opposed in all of the Pu–Pu pairs at 7.78 Å, half at 7.80 Å and all at 8.49 Å", "energy_meV_per_magnetic_atom": 0.1}, {"order": "spins opposed in none of the Pu–Pu pairs at 7.78 Å, none at 7.80 Å and all at 8.49 Å", "energy_meV_per_magnetic_atom": 0.1}]}, "structure": {"cell": {"a": 7.795, "c": 14.462}, "sites": [["Cs", "2b", 0, 0, 0], ["Sr", "2c", "1/3", "2/3", 0.25], ["Pu", "2d", "2/3", "1/3", 0.25], ["Br", "12i", 0.0149, 0.3913, 0.6331]], "relaxed_in": "r²SCAN+rVV10", "starting_structure": "a calculated one from the Alexandria database"}, "ground_state": {"method": "r²SCAN+rVV10", "program": "dft", "energy_above_hull_meV_per_atom": 65}, "notes_on_the_results": {"notes": ["By their coarse meshes of k-points, the list's energies can be several meV off.", "The runs in the list of orders had another structure, spin state or filling of the orbitals than the ground state, so their energies don't measure the coupling of its spins.", "The magnetic order is undecided, since the lowest states are too close to rank with confidence. One of them has opposed spins and no net moment, and the values are for another.", "This is the lowest state found from 14 collinear starts. The list's distances and energies, per Pu, are from rougher runs with fewer k-points, on one structure close to the final one. With the two compared states relaxed and with the full k-points, the best other state (spins opposed in none of the pairs at 7.78 Å, none at 7.80 Å and all at 8.49 Å) lies within 0.1 meV per Pu of it. The list leaves out further states, from +19.5 up.", "Parallel spins gain 293 meV per Pu on leaving the crystal's symmetry, under which the electrons share a degenerate level's orbitals equally. That comes from filling some of those orbitals rather than others, together with the distortion, and mostly from the filling if the atoms hardly move.", "Spin–orbit coupling, which the search of orders leaves out, splits an f shell's levels by itself, so the real crystal may gain nothing by distorting.", "A distortion to a lower symmetry strains the crystal by up to 0.6% and shifts atoms by up to 0.04 Å, which is averaged out in the structure that is given."]}}